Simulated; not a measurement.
{"stack_from_the_bottom_up": "Ir(111) | 4 atomic planes of NiAl(110) | Ir(111)", "subject": "The electrical resistance and the adhesion of a thin crystalline layer between two conductors, as at the floor of a via in a chip's wiring.", "series": ["Conductors on both sides of 4 atomic planes of NiAl(110) (what changes is the conductor, and with it the match of the lattices)", "Liners between two crystals of Ir(111) (what changes is the liner, which is one sheet, a film of about 1 nm, or a few such films)"], "method": {"structure": "Plane-wave PAW r²SCAN in our DFT code, at 0 K, with a smooth cutoff centred on 570 eV and no spin–orbit coupling. The slab has 186 atoms and 83 Å², with vacuum beyond it and a dipole correction. Its crystals share one plane lattice, at which each bulk was relaxed along the normal. Each lead's outer planes keep that bulk's spacing, and the upper ones move as one block. The rest was relaxed with 10 k-points in the plane and 0.2 eV of Gaussian smearing, without spin.", "search": "The learned potentials PET-MAD-XS and PET-MAD proposed forms, in 360 relaxations and short anneals. Those varied each crystal's translation and twin, and the number of each lead's atoms at its face (by whole formula units), which come from or go to its bulk. 2 of 2 independent searches ended within 0.01 J/m² of PET-MAD's lowest. r²SCAN relaxed 3 forms, and the lowest that kept both leads' crystals whole is given. The faces, their terminations and orientation, and the repeat were chosen, and not searched. The interfaces were kept sharp, so mixing and reaction weren't tried.", "resistance": "Landauer transmission at zero bias between two semi-infinite perfect crystals, from plane-wave PAW DFT in our DFT code, in r²SCAN, PBEsol, LAK (the meta-GGA of Lebeda, Aschebrock and Kümmel) and PBEsol+SOC (with spin–orbit coupling), all on one structure. The junction's potential comes from a slab of 316 atoms, with about 15 Å or more of each crystal, k-points that span 38 Å or more, a Gaussian smearing of 0.1 eV and no search for lower electronic states. Each crystal's potential comes from a bulk run of its own. The plane waves fade out smoothly around 570 eV in r²SCAN, 360 eV in PBEsol, 570 eV in LAK and 360 eV in PBEsol+SOC. The conductance per area, G, is averaged over the electrons' energies at 300 K, with the atoms at rest, and is summed over 58 inequivalent k-points in r²SCAN, on a fixed mesh of 14×8. With G₁ and G₂ the perfect crystals' ballistic conductances, the specific resistance is 1/G − (1/G₁ + 1/G₂)/2, a formula that takes the arriving electrons' directions to be randomised. 1 fΩ m² is 10⁻¹⁵ Ω m².", "adhesion": "The work of adhesion parts two materials. A bare lead is left with a perfect, pure face, for which any atoms come from or go to its bulk, and a film stays on its other side. The stack has the same layers from both ends, so only its upper side was parted. Each half keeps the stack's plane lattice, and was shaken and relaxed by r²SCAN, with no search for reconstructions. The energies are single points with 22 k-points and 0.15 eV of smearing, extrapolated to none, each with a search for lower electronic states, which tries other magnetic orders in r²SCAN only. PBEsol and RPBE use r²SCAN's structures, scaled evenly to their own mean volume of the two leads."}, "checks_and_errors": {"resistance": "This method missed its lab check. On sharp joins of 27 pairs of elemental metals, the main method differed from the resistances measured in cold, mostly sputtered multilayers by a factor of 1.8 on average, with 16 too high, and several off by over threefold. A magnet counted by a quarter of the sum of its two spins' resistances. Without the 4 pairs that mix most in those samples the mean factor was 1.6. Where two pairs' measurements differ by over 75%, it ordered them rightly 83% of the time. Through a layer of h-BN it was many orders of magnitude under the one measurement, whose transferred sheet may not have been in clean contact. We found no usable measurement for a conducting liner, a residue or a compound's join. As a second code, SIESTA with TBtrans repeated 88 of our smaller junctions in PBEsol, on the same structures and by the same formula. Of those, 53 had a liner or residue, and 81 were drawn at random. It gave no result on 2 more. It hadn't finished 2 more. Our DFT code's whole resistance differed from SIESTA's by a median 1.9%, and by at most 17%.", "adhesion": "Works of adhesion missed our lab check, on 12 similar pairs, nearly all with Cu. Clean cells at 0 K differed from the measurements, most of which were made hot, by 99% of their size on average (10 too high).", "our_tests_of_these_stacks": "In 12 stacks, longer leads with refined k-points moved the resistance by under 4%, but by 9% through graphene. In eight, denser k-points moved the work by under 1%. Relaxing 4 Å more of each lead moved the work by up to 3%, and the resistance by up to 4% in six joins and by 5, 9 and 21% through three crystalline films. In 11 such stacks drawn at random, a search of twice the effort from another seed found a form over 0.01 J/m² lower once, by 0.08 J/m². The match matters more: Mo(001) | TiN(001) | Mo(001) had about three times the resistance and twice the adhesion with Mo[100] along TiN[110], atom for atom, as with their cube axes aligned, at 8:9 cells.", "limits": "The film has no vacancies or grain boundaries, and its atoms are at rest, so it lacks a real film's own resistivity, and its resistance needn't rise with its thickness. A real liner is often amorphous, off its formula or oxidised. A small repeat has no widely spaced misfit dislocations, and fixes the crystals' orientation and strain."}, "layers_in_r²SCAN": {"lower Ir": {"crystal": "fcc", "surface_cells": 13, "principal_strains_in_the_plane_percent": [0.1, -0.9], "strain_along_the_normal_percent": 0.2}, "NiAl": {"crystal": "CsCl type", "surface_cells": 7, "principal_strains_in_the_plane_percent": [1.8, -0.2], "height_from_its_lowest_atom_to_its_highest_A": 6.16, "mean_and_largest_distance_of_an_atom_from_its_crystal's_site_A": [0.08, 0.14], "least_angle_between_its_closest_rows_and_those_of_the_crystal_below_deg": 0}, "upper Ir": {"crystal": "fcc", "surface_cells": 13, "principal_strains_in_the_plane_percent": [0.1, -0.9], "strain_along_the_normal_percent": 0.2, "least_angle_between_its_closest_rows_and_those_of_the_crystal_below_deg": 0, "orientation": "the lower lead's, turned by 180° about the normal"}, "atoms_added_to_the_lower_and_the_upper_lead's_perfect_face": [0, 0]}, "resistance": {"by_method": {"r²SCAN": {"specific_resistance_fOhm_m2": 1.3, "conductance_per_fOhm_m2": 0.5486, "perfect_crystal's_ballistic_conductance_per_fOhm_m2": 1.9, "percent_of_channels_reflected": 71.2, "change_in_the_resistance_on_every_other_k_point_percent": -0.4}, "PBEsol": {"specific_resistance_fOhm_m2": 1.29, "conductance_per_fOhm_m2": 0.5509, "perfect_crystal's_ballistic_conductance_per_fOhm_m2": 1.92, "percent_of_channels_reflected": 71.3, "change_in_the_resistance_on_every_other_k_point_percent": -1.0}, "LAK": {"specific_resistance_fOhm_m2": 1.33, "conductance_per_fOhm_m2": 0.5372, "perfect_crystal's_ballistic_conductance_per_fOhm_m2": 1.87, "percent_of_channels_reflected": 71.3, "change_in_the_resistance_on_every_other_k_point_percent": -0.9}, "PBEsol+SOC": {"specific_resistance_fOhm_m2": 1.34, "conductance_per_fOhm_m2": 0.5299, "perfect_crystal's_ballistic_conductance_per_fOhm_m2": 1.83, "percent_of_channels_reflected": 71.1, "change_in_the_resistance_on_every_other_k_point_percent": -0.9}}, "range_across_methods_as_percent_of_their_mean": 3.5, "what_it_adds_to_a_via_of_10_by_10_nm_in_r²SCAN_ohm": 13.0}, "adhesion": {"NiAl | upper Ir": {"work_of_adhesion_J_m2": {"r²SCAN": 4.32, "PBEsol": 4.47, "RPBE": 3.54}, "work_functions_of_the_parted_faces_in_r²SCAN_eV": {"lower half": 4.83, "upper half": 5.57}}}, "with_copper_for_comparison": {"Cu(111) | 4 atomic planes of NiAl(110) | Cu(111)": {"specific_resistance_fOhm_m2": {"r²SCAN": 0.494, "PBEsol": 0.475, "LAK": 0.521}, "work_of_adhesion_J_m2": {"r²SCAN": 2.73, "PBEsol": 2.88, "RPBE": 2.09}}}, "bonds_and_charges_in_r²SCAN": {"lower Ir | NiAl": {"spacing_of_the_two_first_layers_A": 2.16, "their_ranges_of_heights_A": [0.15, 0.18], "pairs_of_the_two_materials": {"Ir-Al": {"shortest_A": 2.49, "within_3.14_A": {"per_nm2": 24.2, "mean_A": 2.64}}, "Ir-Ni": {"shortest_A": 2.55, "within_3.25_A": {"per_nm2": 26.7, "mean_A": 2.75}}}, "atoms_at_the_interface": {"lower Ir": {"Ir": {"atoms": 13, "mean_bader_charge_e": -0.51}}, "NiAl": {"Ni": {"atoms": 7, "mean_bader_charge_e": -1.24}, "Al": {"atoms": 7, "mean_bader_charge_e": 2.08}}}}, "NiAl | upper Ir": {"spacing_of_the_two_first_layers_A": 2.16, "their_ranges_of_heights_A": [0.21, 0.17], "pairs_of_the_two_materials": {"Al-Ir": {"shortest_A": 2.49, "within_3.14_A": {"per_nm2": 25.4, "mean_A": 2.67}}, "Ni-Ir": {"shortest_A": 2.54, "within_3.25_A": {"per_nm2": 25.4, "mean_A": 2.72}}}, "atoms_at_the_interface": {"NiAl": {"Ni": {"atoms": 7, "mean_bader_charge_e": -1.24}, "Al": {"atoms": 7, "mean_bader_charge_e": 2.08}}, "upper Ir": {"Ir": {"atoms": 13, "mean_bader_charge_e": -0.51}}}}, "the leads' deeper relaxed planes": {"lower Ir": {"Ir": {"atoms": 26, "mean_bader_charge_e": 0.01}}, "upper Ir": {"Ir": {"atoms": 26, "mean_bader_charge_e": 0.01}}}, "net_bader_charge_e_per_nm2": {"lower Ir": -7.7, "NiAl": 15.5, "upper Ir": -7.7}}, "structure": {"about": "The relaxed slab. Its first 26 atoms and its next 26 are perfect crystal, which the lower and the upper lead continue.", "cell_A": [[7.1338, 0.0, 0.0], [2.4921, 11.5707, 0.0], [0.0, 0.0, 42.0]], "atoms_A": [["Ir", 3.05, 4.748, 8.725], ["Ir", 2.527, 7.418, 8.725], ["Ir", 9.139, 10.088, 8.725], ["Ir", 6.124, 1.188, 8.725], ["Ir", 5.602, 3.858, 8.725], ["Ir", 5.079, 6.528, 8.725], ["Ir", 4.557, 9.198, 8.725], ["Ir", 1.542, 0.297, 8.725], ["Ir", 1.02, 2.968, 8.725], ["Ir", 7.631, 5.638, 8.725], ["Ir", 7.109, 8.308, 8.725], ["Ir", 6.586, 10.978, 8.725], ["Ir", 3.572, 2.078, 8.725], ["Ir", 2.029, 5.935, 6.5], ["Ir", 8.64, 8.605, 6.5], ["Ir", 8.117, 11.275, 6.5], ["Ir", 5.103, 2.374, 6.5], ["Ir", 4.581, 5.045, 6.5], ["Ir", 4.058, 7.715, 6.5], ["Ir", 3.536, 10.385, 6.5], ["Ir", 0.521, 1.484, 6.5], ["Ir", 7.133, 4.155, 6.5], ["Ir", 6.61, 6.825, 6.5], ["Ir", 6.088, 9.495, 6.5], ["Ir", 3.073, 0.594, 6.5], ["Ir", 2.551, 3.265, 6.5], ["Ir", 3.78, 0.761, 32.351], ["Ir", 6.794, 9.662, 32.351], ["Ir", 7.316, 6.992, 32.351], ["Ir", 7.839, 4.321, 32.351], ["Ir", 1.228, 1.651, 32.351], ["Ir", 4.242, 10.552, 32.351], ["Ir", 4.764, 7.882, 32.351], ["Ir", 5.287, 5.211, 32.351], ["Ir", 5.809, 2.541, 32.351], ["Ir", 8.824, 11.442, 32.351], ["Ir", 2.212, 8.772, 32.351], ["Ir", 2.735, 6.101, 32.351], ["Ir", 3.257, 3.431, 32.351], ["Ir", 2.758, 1.948, 34.576], ["Ir", 5.773, 10.849, 34.576], ["Ir", 6.295, 8.178, 34.576], ["Ir", 6.818, 5.508, 34.576], ["Ir", 7.34, 2.838, 34.576], ["Ir", 0.729, 0.168, 34.576], ["Ir", 3.743, 9.068, 34.576], ["Ir", 4.266, 6.398, 34.576], ["Ir", 4.788, 3.728, 34.576], ["Ir", 5.311, 1.058, 34.576], ["Ir", 8.325, 9.959, 34.576], ["Ir", 1.714, 7.288, 34.576], ["Ir", 2.236, 4.618, 34.576], ["Ir", 6.119, 1.186, 15.421], ["Ir", 5.617, 3.911, 15.394], ["Ir", 5.083, 6.52, 15.323], ["Ir", 4.534, 9.194, 15.375], ["Ir", 1.523, 0.286, 15.472], ["Ir", 1.035, 2.983, 15.4], ["Ir", 7.652, 5.682, 15.341], ["Ir", 7.082, 8.281, 15.336], ["Ir", 6.57, 10.964, 15.406], ["Ir", 3.567, 2.104, 15.476], ["Ir", 3.079, 4.758, 15.364], ["Ir", 2.522, 7.44, 15.335], ["Ir", 9.114, 10.051, 15.39], ["Ir", 5.104, 2.366, 13.181], ["Ir", 4.572, 5.033, 13.119], ["Ir", 4.045, 7.717, 13.144], ["Ir", 3.515, 10.387, 13.144], ["Ir", 0.515, 1.479, 13.2], ["Ir", 7.139, 4.146, 13.161], ["Ir", 6.592, 6.815, 13.106], ["Ir", 6.066, 9.502, 13.166], ["Ir", 3.066, 0.592, 13.173], ["Ir", 2.547, 3.253, 13.167], ["Ir", 2.031, 5.929, 13.14], ["Ir", 8.612, 8.601, 13.117], ["Ir", 8.102, 11.278, 13.194], ["Ir", 4.075, 3.552, 10.931], ["Ir", 3.549, 6.225, 10.919], ["Ir", 3.019, 8.905, 10.926], ["Ir", 0.006, 0.007, 10.941], ["Ir", 6.623, 2.664, 10.935], ["Ir", 6.106, 5.331, 10.919], ["Ir", 5.573, 8.014, 10.924], ["Ir", 5.048, 10.687, 10.933], ["Ir", 2.041, 1.779, 10.942], ["Ir", 1.522, 4.44, 10.926], ["Ir", 8.13, 7.117, 10.917], ["Ir", 7.6, 9.8, 10.933], ["Ir", 4.588, 0.892, 10.938], ["Ni", 2.549, 3.582, 17.58], ["Ni", 7.398, 6.987, 17.548], ["Ni", 5.045, 10.371, 17.578], ["Ni", 7.334, 1.971, 17.641], ["Ni", 4.903, 5.253, 17.546], ["Ni", 2.722, 8.706, 17.539], ["Ni", 4.889, 0.414, 17.639], ["Al", 2.569, 6.114, 17.458], ["Al", 7.451, 9.524, 17.475], ["Al", 2.551, 1.188, 17.597], ["Al", 7.29, 4.426, 17.46], ["Al", 5.053, 7.825, 17.464], ["Al", 2.647, 11.156, 17.543], ["Al", 4.955, 2.792, 17.53], ["Ni", 1.366, 5.327, 19.455], ["Ni", 6.252, 8.618, 19.465], ["Ni", 1.359, 0.354, 19.608], ["Ni", 6.123, 3.684, 19.53], ["Ni", 3.813, 6.97, 19.429], ["Ni", 8.618, 10.267, 19.546], ["Ni", 3.76, 2.021, 19.599], ["Al", 8.604, 7.812, 19.476], ["Al", 6.234, 11.107, 19.594], ["Al", 1.372, 2.838, 19.583], ["Al", 6.157, 6.14, 19.465], ["Al", 3.869, 9.464, 19.532], ["Al", 6.125, 1.188, 19.61], ["Al", 3.742, 4.481, 19.518], ["Ni", 7.37, 6.977, 21.466], ["Ni", 4.982, 10.291, 21.594], ["Ni", 7.367, 2.009, 21.634], ["Ni", 4.976, 5.312, 21.488], ["Ni", 2.622, 8.64, 21.51], ["Ni", 4.912, 0.363, 21.643], ["Ni", 2.625, 3.655, 21.569], ["Al", 7.368, 9.445, 21.526], ["Al", 2.576, 1.192, 21.617], ["Al", 7.368, 4.5, 21.511], ["Al", 4.995, 7.802, 21.471], ["Al", 2.624, 11.093, 21.591], ["Al", 4.999, 2.856, 21.572], ["Al", 2.603, 6.146, 21.468], ["Ni", 6.193, 8.55, 23.472], ["Ni", 1.333, 0.337, 23.528], ["Ni", 6.202, 3.761, 23.522], ["Ni", 3.797, 6.968, 23.412], ["Ni", 8.519, 10.203, 23.519], ["Ni", 3.843, 2.083, 23.541], ["Ni", 1.373, 5.4, 23.467], ["Al", 6.162, 11.059, 23.623], ["Al", 1.454, 2.9, 23.614], ["Al", 6.152, 6.167, 23.489], ["Al", 3.791, 9.384, 23.596], ["Al", 6.146, 1.193, 23.61], ["Al", 3.79, 4.565, 23.567], ["Al", 8.576, 7.773, 23.511], ["Ir", 2.22, 8.821, 25.654], ["Ir", 2.726, 6.096, 25.656], ["Ir", 3.229, 3.395, 25.71], ["Ir", 3.786, 0.792, 25.748], ["Ir", 6.822, 9.677, 25.697], ["Ir", 7.306, 7.005, 25.583], ["Ir", 7.82, 4.308, 25.683], ["Ir", 1.209, 1.63, 25.753], ["Ir", 4.266, 10.601, 25.72], ["Ir", 4.772, 7.89, 25.662], ["Ir", 5.268, 5.187, 25.638], ["Ir", 5.789, 2.546, 25.717], ["Ir", 8.842, 11.441, 25.74], ["Ir", 8.318, 9.948, 27.942], ["Ir", 1.713, 7.282, 27.894], ["Ir", 2.218, 4.624, 27.892], ["Ir", 2.733, 1.942, 27.966], ["Ir", 5.778, 10.841, 27.931], ["Ir", 6.292, 8.169, 27.893], ["Ir", 6.806, 5.509, 27.914], ["Ir", 7.319, 2.844, 27.919], ["Ir", 0.715, 0.157, 27.97], ["Ir", 3.749, 9.059, 27.905], ["Ir", 4.257, 6.397, 27.873], ["Ir", 4.764, 3.729, 27.944], ["Ir", 5.304, 1.056, 27.937], ["Ir", 7.295, 11.136, 30.156], ["Ir", 7.818, 8.468, 30.139], ["Ir", 8.331, 5.809, 30.139], ["Ir", 1.719, 3.142, 30.146], ["Ir", 2.251, 0.458, 30.16], ["Ir", 5.266, 9.354, 30.146], ["Ir", 5.783, 6.696, 30.133], ["Ir", 6.3, 4.031, 30.145], ["Ir", 6.828, 1.354, 30.155], ["Ir", 2.717, 10.244, 30.153], ["Ir", 3.232, 7.581, 30.139], ["Ir", 3.75, 4.923, 30.137], ["Ir", 4.274, 2.245, 30.154]]}, "run_times": ["r²SCAN relaxation of a bulk crystal, in our DFT code (1 atoms): 6 s on 8 vCPUs (AMD EPYC).", "r²SCAN relaxation of a bulk crystal, in our DFT code (2 atoms): 9 s on 16 vCPUs (AMD EPYC).", "r²SCAN relaxation of the bulk crystals on their common plane lattice, in our DFT code (2 atoms): 113 s on 16 vCPUs (Intel Xeon).", "search for the stack's forms with the learned potentials PET-MAD-XS and PET-MAD, 2 runs (186 atoms): 1,025 to 1,116 s each on 16 vCPUs (AMD EPYC).", "r²SCAN relaxation of the stack, in our DFT code, 3 runs (185 to 186 atoms): 909 to 1,527 s each on 32 vCPUs (AMD EPYC, Intel Xeon).", "r²SCAN single point of a strained bulk crystal, in our DFT code (1 atoms): 202 s on 16 vCPUs (Intel Xeon).", "r²SCAN single point, in our DFT code, in which at least one calculation stopped for want of memory: 801 s on 32 vCPUs (AMD EPYC).", "r²SCAN single point, in our DFT code (186 atoms): 2,911 s on 60 vCPUs (AMD EPYC).", "r²SCAN relaxation of one of the parted halves, in our DFT code (121 atoms): 28 s on one H100.", "r²SCAN single point, in our DFT code, 2 runs (65 to 121 atoms): 53 to 95 s each on one H100.", "PBEsol relaxation of a bulk crystal, in our DFT code (1 atoms): 5 s on 8 vCPUs (AMD EPYC).", "PBEsol single point, in our DFT code, 2 runs (121 to 186 atoms): 44 to 74 s each on one H100.", "RPBE relaxation of a bulk crystal, in our DFT code (1 atoms): 5 s on 8 vCPUs (AMD EPYC).", "RPBE single point, in our DFT code, 3 runs (65 to 186 atoms): 35 to 75 s each on one H100.", "r²SCAN relaxation of one of the parted halves, in our DFT code (65 atoms): 234 s on 16 vCPUs (Intel Xeon).", "r²SCAN single point, in our DFT code, in which at least one calculation stopped for want of memory: 583 s on 16 vCPUs (AMD EPYC).", "PBEsol single point, in our DFT code (65 atoms): 1,136 s on 16 vCPUs (Intel Xeon).", "RPBE single point, in our DFT code, in which at least one calculation stopped for want of memory: 426 s on 16 vCPUs (Intel Xeon).", "r²SCAN transmission in our DFT code (316 atoms): 220 s on one H100.", "PBEsol transmission in our DFT code (316 atoms): 126 s on one H100.", "LAK transmission in our DFT code (316 atoms): 218 s on one H100.", "PBEsol+SOC transmission in our DFT code (316 atoms): 939 s on one H100."]}